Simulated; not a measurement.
{"formula": "Ni2ZrSn", "space_group": "Fm-3m", "property": "relaxed structure and ground state", "method": {"name": "vdW-DF-cx", "program": "VASP 6.6.1", "in_general": "The crystal is relaxed with density functional theory in VASP, a plane-wave PAW code, using vdW-DF-cx, a nonlocal van der Waals functional, with spin. DFT starts from a learned potential's guess (PET-MAD or PET-OMat) where that lies near the starting structure, and from the starting structure too where the guess goes far. A few collinear magnetic orders are tried wherever a moment survives, and the relaxation keeps the starting symmetry unless such an order lowers it. All this is at 0 K, for perfectly ordered crystals, without zero-point energy, spin–orbit coupling or a Hubbard U. VASP gives the energies, forces and stresses, and our own optimiser moves the atoms and the cell, with the stress corrected for the finite cutoff."}, "structure": {"cell": {"a": 6.241}, "sites": [["Ni", "8c", 0.25, 0.25, 0.25], ["Zr", "4a", 0, 0, 0], ["Sn", "4b", 0.5, 0.5, 0.5]], "relaxed_in": "vdW-DF-cx", "starting_structure": "a measured one from the Crystallography Open Database", "before_relaxation": {"space_group": "Fm-3m", "cell": {"a": 6.276}, "sites": [["Ni", "8c", 0.25, 0.25, 0.25], ["Zr", "4a", 0, 0, 0], ["Sn", "4b", 0.5, 0.5, 0.5]]}}, "values": {"volume_Å3_per_atom": 15.19, "density_g_per_cm3": 8.94, "formation_energy_eV_per_atom": -0.552, "band_gap_eV": 0.0, "magnetic_order": "none"}, "measured": ["Measured at an unlisted temperature: a = 6.276 Å (Journal of Magnetism and Magnetic Materials 30, 374, 1983; COD 1539558). The relaxed volume is 1.7% smaller."], "notes_on_the_results": {"notes": ["Relaxed Ni₂ZrSn: space group Fm-3m, 4 atoms in the primitive cell, 15.19 Å³ per atom, 8.94 g/cm³", "Neighbours: Ni has 4 Sn at 2.70 Å, 4 Zr at 2.70 Å and 6 Ni at 3.12 Å. Zr has 8 Ni at 2.70 Å and 6 Sn at 3.12 Å. Sn has 8 Ni at 2.70 Å and 6 Zr at 3.12 Å.", "Formation energy: −0.552 eV per atom, from ferromagnetic fcc Ni (space group Fm-3m), hcp Zr (space group P6_3/mmc) and white Sn (space group I4_1/amd; vdW-DF-cx puts this form 56 meV per atom lower than grey Sn).", "Magnetism: no moments. No lower state came from starting with parallel spins.", "Band gap (vdW-DF-cx): none, so it is a metal. The density of states at the Fermi level, averaged over about 0.1 eV, is 0.54 per eV per atom."]}, "run_times": {"this_calculation": ["VASP, vdW-DF-cx single point, 4 runs (4 atoms, light settings): from 27 s (4×4×4 k-mesh, spin-polarised) to 64 s (7×7×7 k-mesh, spin-polarised) on 16 vCPUs, summing to 2.9 min.", "The learned potential PET-OMat, finite-difference Hessian to precondition DFT's relaxation, 2 runs (4 atoms): 8 to 12 s each on 4 vCPUs (Intel Xeon).", "VASP, vdW-DF-cx relaxation, 2 runs (4 atoms, 3 steps): 76 s (7×7×7 k-mesh) and 2.6 min (12×12×12 k-mesh) on 16 vCPUs.", "VASP, vdW-DF-cx single point with band energies (4 atoms, 9×9×9 k-mesh, bands at 72 k-points): 85 s on 16 vCPUs (Intel Xeon).", "Together these used 2.2 vCPU-hours."]}}